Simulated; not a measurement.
{"formula": "LaSb2", "space_group": "Cmce", "property": "optical response and colour of a metal", "method": {"name": "r²SCAN+rVV10", "program": "dft", "known_error": "In our tests on 21 metals, its reflectance near 633 nm missed the measured one by 4 percentage points in the median, but by 19 to 28 in copper, TiN and AuAl₂, and in an earlier test by 38 in VN."}, "notes": ["The spectrum is that of independent particles, without local fields or spin–orbit coupling. The free electrons' damping isn't calculated, but taken as 0.1 eV. The transitions between bands are smeared by 0.1 eV, and their lifetimes, which would smooth peaks and dips, are left out.", "A reflectance is a flat surface's at normal incidence, and the colour is that of its mirror reflection in daylight. They and ε are means over polarisations. The film is free-standing and has that mean ε, and the sunlight is AM1.5G. The sphere is far smaller than the wavelength, and a value for a range is a mean over photon energy. The dip is the lowest clear local minimum from 390 to 750 nm, and its place is only rough.", "r²SCAN+rVV10 misplaces the f levels of La, so the transitions from or to them are unreliable.", "The lowest plasmon is taken as the first energy at which ε₁ rises through zero with an ε₂ under 2, or under 5 if that zero is sharp. The strongest peak of energy loss can lie far higher. Over 8 eV ε₁ often grazes zero, so the plasmon can be many eV wide, and another zero could have counted. Its energy hasn't been tested against measurement."], "values": {"unscreened_plasma_energy_of_free_electrons_eV": 3.76, "least_unscreened_plasma_energy_over_polarisations_eV": 0.76, "polarisation_of_plasmon_and_onset": "along a", "lowest_plasmon_eV": 14.79, "interband_onset_eV": null, "reflectance_percent": {"450 nm": 42, "550 nm": 39, "633 nm": 44, "650 nm": 46}, "permittivity_at_633_nm": {"ε1": 3.0, "ε2": 11}, "dip_in_reflectance": {"wavelength_nm": 530, "reflectance_percent": 38}, "interband_ε2": {"0.5 eV": 36, "0.75 eV": 25, "1 eV": 15, "1.25 eV": 14, "1.5 eV": 12, "2 eV": 11, "3 eV": 16, "5 eV": 9.3}, "colour_CIELAB": {"L*": 69, "a*": 5, "b*": -2, "C*": 5}, "sunlight_absorbed_by_an_opaque_piece_percent": 48, "daylight_through_a_10_nm_film_percent": 38, "width_of_hyperbolic_range_eV": 1.09, "absorption_of_a_small_sphere_in_water_um2_per_um3": {"400 to 700 nm": 15, "700 to 1350 nm": 6.8}, "mean_interband_ε2_from_800_to_2500_nm": 19}, "structure": {"cell": {"a": 6.329, "b": 6.208, "c": 18.738}, "sites": [["La", "8f", 0, 0.1348, 0.1099], ["Sb", "8e", 0.25, 0.3699, 0.25], ["Sb", "8f", 0, 0.1297, 0.4383]], "relaxed_in": "r²SCAN+rVV10", "starting_structure": "a calculated one from the Materials Project"}, "ground_state": {"method": "r²SCAN+rVV10", "program": "dft", "energy_above_hull_meV_per_atom": 0, "magnetic_order": "none"}, "notes_on_the_results": {"notes": ["The free electrons' plasma energy is 3.76 eV (5.0 along a, 4.1 along b and 0.8 along c). The plasmon is given for light polarised along a, where the crystal conducts best. That polarisation's ε₁ first rises through zero at 1.98 eV, but with an ε₂ of 7.4 that is too damped to count as a plasmon. The lowest zero that is sharp, or has little loss, is the plasmon at 14.79 eV.", "Up to 8 eV, the mean ε₂ of the transitions between bands has a local peak of 16 at 3.1 eV. For light polarised along a, the ε₂ of the transitions between bands is already over 1 at 0.3 eV, the lowest energy that is looked at, so no onset is given. A clear window, in which it stays under 1 just above the plasmon, is looked for only where the plasmon lies under 5 eV.", "At 633 nm, by axis, ε is −0.39 + 7.4i along a, −2.8 + 11i along b and 12 + 15i along c. Depending on the polarisation, it reflects 38% along a, 50% along b and 44% along c, a contrast of 11 points by the unrounded values.", "The absorption of a small sphere of it in water has no strong, clear peak between 0.5 and 5 eV, but rises to 56 μm² per μm³ by 5 eV. The sphere's plasmon needs ε₁ near −3.5 and a small ε₂.", "From 0.3 eV, the lowest energy that is looked at, to 1.39 eV the crystal is hyperbolic: ε₁ is negative for one polarisation and positive for another, and in both larger in size than ε₂. The loss matters least at 0.48 eV, where ε is −121 + 53i along a, −90 + 87i along b and 20 + 9.1i along c. Its upper end is set by the negative ε₁, and just beyond it ε is −10 + 10i along a."]}, "run_times": {"this_property": ["r²SCAN+rVV10 single point with independent-particle optics (12 atoms, 196 k-points, 147 empty bands): 92 min on 16 vCPUs (AMD EPYC)."]}}